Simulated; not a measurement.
{"formula": "CrNi5Pt2", "space_group": "Pbam", "property": "relaxed structure and formation energy", "method": {"name": "r²SCAN", "program": "dft", "known_error": "On magnetic metals in our tests, it missed measured formation enthalpies by 0.08 eV per atom and volumes by 2% on average. Its competing phases and elements may have used any of our builds. Put on one zero, their energies agreed within 0.13 meV per atom in nine of ten, but about one magnetic run in fifty ended in another state."}, "notes": ["A learned potential took the relaxation's first steps, and DFT finished it. No distortion of lower symmetry was looked for, except any that an order of spins or orbitals brings, so the crystal may be unstable against one.", "The hull is built from a list of measured and predicted phases of these elements, in the same method. Most of those were relaxed by a learned potential and then loosely by DFT, which in a few left the potential's cell as it was.", "In our tests the cohesive energies of 22 transition metals missed by 0.4 eV per atom on average, and a compound carries its elements' errors in proportion.", "The states at the Fermi level are averaged over about 0.1 eV.", "A label such as Ni1 counts that element's sites, in the structure's order.", "The formation energy is relative to antiferromagnetic bcc Cr, ferromagnetic fcc Ni and fcc Pt.", "Our list of phases has no other structure of this formula, so none was compared.", "r²SCAN puts the magnetic metals Cr, Fe and Co too low in energy beside many of their compounds, so one that has been made can seem unstable, most of all where that element is among its competing phases. In our tests, the formation energies of CoSb, Co₂P, Zr₂Co, HfCo₂, FeGe, FeSi and Cr₃Si lay about 0.1 to 0.2 eV per atom above measured ones, but those of Pt's alloys with Cr or Fe (CrPt₃, FePt, FePt₃ and Fe₃Pt) lay about as far below.", "r²SCAN can give a metal moments that are too large, or that the real one lacks, and can choose the wrong order."], "caution": "Some of these results are doubtful; see the notes after them.", "structure": {"cell": {"a": 5.157, "b": 10.349, "c": 3.651}, "sites": [["Cr", "2a", 0, 0, 0], ["Ni", "2c", 0, 0.5, 0], ["Ni", "4g", -0.0016, 0.2495, 0], ["Ni", "4h", 0.2467, 0.6263, 0.5], ["Pt", "4h", 0.2485, 0.3741, 0.5]], "relaxed_in": "r²SCAN", "before_relaxation": {"source": "a calculated one from the Alexandria database", "space_group": "Pbam", "cell": {"a": 5.202, "b": 10.381, "c": 3.649}, "sites": [["Cr", "2a", 0, 0, 0], ["Ni", "2c", 0, 0.5, 0], ["Ni", "4g", 0.0007, 0.2465, 0], ["Ni", "4h", 0.2496, 0.626, 0.5], ["Pt", "4h", 0.2485, 0.3759, 0.5]]}}, "values": {"formation_energy_eV_per_atom": -0.111, "energy_above_hull_meV_per_atom": 53, "cohesive_energy_eV_per_atom": 4.87, "band_gap_eV": 0.0, "states_at_fermi_level_per_eV_per_atom": 1.08, "unenhanced_sommerfeld_coefficient_mJ_per_K2_per_mol_of_atoms": 2.55, "density_g_per_cm3": 12.54, "volume_Å3_per_atom": 12.18, "magnetic_order": "ferrimagnetic", "kind_of_order_is_decided_in_this_method": true, "net_moment_μB_per_formula_unit": 3.92, "formation_energy_with_spin_orbit_eV_per_atom": -0.109, "band_gap_with_spin_orbit_eV": 0.0, "states_at_fermi_level_with_spin_orbit_per_eV_per_atom": 1.11, "dimensions_of_bonding": 3, "is_polar": false, "nearest_neighbours_Å": {"Ni–Pt": 2.55, "Ni–Ni": 2.57, "Cr–Ni": 2.58}, "neighbours": {"Cr": "8 Ni (4 at 2.58 and 4 at 2.60 Å) and 4 Pt at 2.59 Å [cuboctahedron]", "Ni1": "2 Cr at 2.58 Å, 6 Ni (4 at 2.58 and 2 at 2.59 Å) and 4 Pt at 2.58 Å [cuboctahedron]", "Ni2": "7 Ni (2 at 2.57, 2 at 2.58 and 3 at 2.59 Å), 4 Pt (2 at 2.57 and 2 at 2.58 Å) and 1 Cr at 2.58 Å [cuboctahedron]", "Ni3": "4 Pt at 2.55 to 2.61 Å, 6 Ni (2 at 2.57, 2 at 2.58 and 2 at 2.59 Å) and 2 Cr at 2.60 Å [cuboctahedron]", "Pt": "10 Ni at 2.55 to 2.61 Å and 2 Cr at 2.59 Å [cuboctahedron]"}, "shortest_distances_of_other_pairs_Å": {"Pt–Pt": 3.64, "Cr–Cr": 3.65}, "lowest_mixture_of_other_formulas": [{"formula": "Ni3Pt", "space_group": "Pm-3m", "share_of_atoms": 0.5, "formation_energy_eV_per_atom": -0.09, "structure_is_from": "the Materials Project"}, {"formula": "CrPt", "space_group": "P4/mmm", "share_of_atoms": 0.25, "formation_energy_eV_per_atom": -0.477, "structure_is_from": "the Materials Project"}, {"formula": "Ni", "share_of_atoms": 0.25}], "energy_above_that_mixture_meV_per_atom": 53}, "notes_on_the_results": {"notes": ["The values with spin–orbit coupling rest on a further run, with no atom moved and the spins started along c. All the others leave it out. The coupling's change in the states at the Fermi level is only rough, above all near a band's edge, since its tetrahedra aren't corrected for the bands' curvature.", "In its magnetic order, a distortion shifts atoms by up to 0.01 Å, which is averaged out in the structure that is given."]}, "run_times": {"relaxation_and_ground_state": ["The learned potential PET-OMat, first guess at the structure, which DFT may not use (16 atoms): 12 s on 4 vCPUs (Intel Xeon).", "r²SCAN single point, 2 runs (16 atoms): 27 s (60 k-points, spin-polarised) and 59 s (240 k-points, light settings) on 4 vCPUs (Intel Xeon).", "r²SCAN single point, 16 runs (spin-polarised): from 17 s (16 atoms, 240 k-points, light settings) to 2.8 min (32 atoms, 126 k-points, light settings) on 16 vCPUs, summing to 17 min.", "r²SCAN relaxation, 7 runs (spin-polarised): from 32 s (16 atoms, 210 k-points, 6 steps) to 1.8 min (32 atoms, 108 k-points, 7 steps) on 16 vCPUs, summing to 8.3 min.", "r²SCAN single point, 2 runs (32 atoms, 120 k-points, spin-polarised, light settings): 63 s to 17 min each on 16 vCPUs (Intel Xeon).", "r²SCAN single point (32 atoms, 144 k-points, spin-polarised, light settings): 8.2 min on 32 vCPUs (Intel Xeon).", "r²SCAN single point, with its SCF unconverged, 2 runs (32 atoms, spin-polarised, light settings): 7.6 min (120 k-points) and 8.4 min (144 k-points) on 16 vCPUs.", "r²SCAN single point, 2 runs (32 atoms, spin-polarised): 2.3 min (120 k-points, light settings) and 16 min (240 k-points) on 4 vCPUs (Intel Xeon).", "r²SCAN relaxation, 3 runs (32 atoms, spin-polarised): from 1.7 min (108 k-points, 5 steps) to 7.1 min (240 k-points, 4 steps) on 16 vCPUs (Intel Xeon), summing to 12 min.", "r²SCAN single point with band energies (32 atoms, 240 k-points, bands at 138 k-points, spin-polarised): 3.3 min on 16 vCPUs (Intel Xeon).", "r²SCAN single point with density of states (32 atoms, 64 k-points, 512-point k-mesh for the density of states, spin-polarised): 3.2 min on 16 vCPUs (Intel Xeon).", "r²SCAN+SOC single point with density of states (32 atoms, 64 k-points, 512-point k-mesh for the density of states): 2.2 h on 16 vCPUs (Intel Xeon).", "Together these used 61 vCPU-hours."]}}